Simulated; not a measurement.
{"formula": "GeTa2O6", "space_group": "Cc", "property": "spin–orbit splittings at the band edges", "method": {"name": "r²SCAN with spin–orbit coupling", "program": "dft", "known_error": "In our tests on 11 semiconductors with no atom heavier than tellurium, r²SCAN's split-off energies were typically 5% under the measured ones (in Carrier and Wei, arXiv:cond-mat/0403409), while its gaps are usually too narrow, and its spin splittings have had only one test against measurement (Sakano et al., arXiv:1205.3005)."}, "notes": ["The bands, and so the gap, were made self-consistent with spin–orbit coupling, with no atom moved.", "Coordinates of k are in the reciprocal axes of the conventional cell.", "The remaining notes are on the crystal's structure and ground state.", "The gap in r²SCAN is typically 20 to 30% too narrow, by our tests."], "structure": {"cell": {"a": 16.899, "b": 4.856, "c": 5.547, "beta": 90.03}, "sites": [["Ge", "4a", 0, 0.1913, 0], ["Ta", "4a", 0.1637, 0.2474, 0.3717], ["Ta", "4a", 0.3269, 0.2544, 0.034], ["O", "4a", 0.0618, 0.0776, 0.299], ["O", "4a", 0.1348, 0.4577, 0.6353], ["O", "4a", 0.2104, 0.0628, 0.0494], ["O", "4a", 0.2739, 0.4359, 0.3448], ["O", "4a", 0.3503, 0.0441, 0.7606], ["O", "4a", 0.4235, 0.4245, 0.0806]], "relaxed_in": "r²SCAN", "starting_structure": "a guess, made by putting other elements into another crystal's structure, and relaxing or resizing it with learned potentials"}, "values": {"r²SCAN_gap_without_the_coupling_eV": 2.66, "r²SCAN_gap_with_the_coupling_eV": 2.6, "valence_top_at": "near k = (1, 0.15, 0)", "conduction_bottom_at": "near k = (0.92, 0.21, −0.07)", "valence_spin_splitting_meV": 4, "conduction_spin_splitting_meV": 54}, "ground_state": {"method": "r²SCAN", "program": "dft", "energy_above_hull_meV_per_atom": 18, "magnetic_order": "none"}, "notes_on_the_results": {"notes": ["Without the coupling, neither edge is a threefold level that lies clear of the other bands, so no split-off energy is given.", "Spins at the valence edge: the band's two branches lie 3.9 meV apart. The edge lies 0.189 Å⁻¹ from the zone-boundary point k = (1, 0, 0), where time reversal makes them meet, and 5.0 meV higher than the band there. That is more than the splitting, so the edge has been moved by something else, and no Rashba coefficient describes it.", "Spins at the conduction edge: the band's two branches lie 54 meV apart. The edge is a valley away from the k-points at which time reversal makes them meet, so it has no Rashba coefficient. Of such points the band comes nearest to the edge at Γ, 42 meV higher, near which its branches part by 2αk, with α of 0.08 eV Å along [0 1 0] and next to nothing across it."]}, "run_times": {"this_property": ["r²SCAN+SOC single point with band energies (18 atoms, 36 k-points, with a search for the band edges): 4.7 min on 16 vCPUs (AMD EPYC)."]}}